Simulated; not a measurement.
{"formula": "YAgSe2", "space_group": "P-42_1m", "property": "lattice thermal conductivity", "of": {"temperature_K": 300}, "method": {"name": "the phonons' Boltzmann equation with three-phonon, four-phonon and isotope scattering, and wave-like tunnelling between branches, on forces from r²SCAN", "program": "The DFT code, phono3py 4.13 and FourPhonon 1.3, with our own scripts for the force constants", "known_error": "In our test of r²SCAN near 300 K on 44 crystals that are bonded in three dimensions, it lay typically 13% above single crystals' measured values and 50% above polycrystals', and one in ten was off by a factor of 2."}, "notes": ["The crystal is taken as perfectly ordered, and any mixing of its elements on one kind of site, as in a solid solution, would usually lower the conductivity, and greatly if their masses differ widely.", "The conductivity is a mean over directions, for the perfect lattice as it is at 0 K, whether or not that survives to this temperature.", "The force constants were fitted to the forces in 140 randomly displaced supercells, with Born charges found by perturbation theory with r²SCAN.", "The strongest bonds set the cubic forces' share, which says little of a loosely held atom.", "The carriers' medians are weighted by the heat that each mode carries, and that of the free path needn't be the product of the other two. These medians follow whichever modes still carry the heat, so more scattering can raise them.", "Branches are counted from the lowest at each wavevector.", "The phonons' mesh has 1,215 wavevectors, and a listed mode's share of the heat is that of all its equivalent wavevectors together. The modes nearest Γ also stand for the longer waves that the mesh misses, so their shares, and those of the lowest frequencies, depend on the mesh. The four-phonon rates are sampled at random, so the lifetime and share of a mode that is scattered mostly that way can be far off.", "Tunnelling between branches is in the conductivity, and is left out of the shares of the heat and of the medians.", "Wavevectors q are in the reciprocal axes of the conventional cell.", "The remaining notes are on the crystal's structure and ground state.", "r²SCAN puts Cu's and Ag's filled d levels too high, so such a compound's gap is typically 0.6 to 1.1 eV too narrow, and can close."], "caution": "Some of these results are doubtful; see the notes after them.", "structure": {"cell": {"a": 6.781, "c": 4.281}, "sites": [["Ag", "2a", 0, 0, 0], ["Y", "2c", 0, 0.5, 0.2171], ["Se", "4e", 0.2015, 0.7015, 0.7245]], "relaxed_in": "r²SCAN", "starting_structure": "a calculated one from the Alexandria database"}, "values": {"conductivity_W_per_m_K": 1.5, "conductivity_by_axis_W_per_m_K": {"a": 1.6, "b": 1.6, "c": 1.5}, "isotopically_pure_conductivity_W_per_m_K": 1.5, "conductivity_in_100_nm_grains_W_per_m_K": 1.1, "conductivity_by_axis_within_one_100_nm_grain_W_per_m_K": {"a": 1.2, "b": 1.2, "c": 0.96}, "frequency_below_which_heat_is_carried_in_100_nm_grains_cm-1": {"50%": 44, "90%": 155}, "percent_of_heat_by_the_lowest_three_branches_in_100_nm_grains": 52, "lattice_thermal_diffusivity_mm2_per_s": 0.94, "isochoric_heat_capacity_MJ_per_m3_K": 1.63, "heat_carriers": {"median_free_path_nm": 25, "median_speed_km_per_s": 1.8, "median_lifetime_ps": 13, "percent_of_heat_capacity_that_carries_half_the_heat": 0.65}, "frequency_below_which_heat_is_carried_cm-1": {"50%": 29, "90%": 123}, "percent_of_heat_by_frequency_cm-1": {"0 to 20": 30, "20 to 40": 31, "40 to 60": 13, "60 to 80": 6, "80 to 100": 6, "100 to 120": 3, "120 to 140": 2, "140 to 160": 2, "160 to 180": 2, "over 180": 4}, "percent_of_heat_by_branch": {"1": 27, "2": 20, "3": 19, "4": 7, "5": 2, "6": 1, "7 to 24": 24}, "modes_that_carry_the_most_heat": [{"branch": 1, "at": "q = (1/9, 0, 0)", "equivalent_wavevectors": 4, "frequency_cm-1": 12, "speed_km_per_s": 2.1, "lifetime_ps": 120, "percent_of_heat": 5.0}, {"branch": 3, "at": "q = (1/9, 0, 0)", "equivalent_wavevectors": 4, "frequency_cm-1": 21, "speed_km_per_s": 3.6, "lifetime_ps": 34, "percent_of_heat": 4.3}, {"branch": 3, "at": "q = (0, 0, 1/15)", "equivalent_wavevectors": 2, "frequency_cm-1": 19, "speed_km_per_s": 3.6, "lifetime_ps": 74, "percent_of_heat": 4.3}, {"branch": 1, "at": "q = (1/9, 0, 1/15)", "equivalent_wavevectors": 8, "frequency_cm-1": 14, "speed_km_per_s": 1.8, "lifetime_ps": 77, "percent_of_heat": 4.2}, {"branch": 3, "at": "q = (1/9, 0, 1/15)", "equivalent_wavevectors": 8, "frequency_cm-1": 29, "speed_km_per_s": 3.4, "lifetime_ps": 19, "percent_of_heat": 3.5}, {"branch": 1, "at": "q = (0, 0, 1/15)", "equivalent_wavevectors": 2, "frequency_cm-1": 11, "speed_km_per_s": 2.1, "lifetime_ps": 140, "percent_of_heat": 3.0}, {"branch": 2, "at": "q = (0, 0, 1/15)", "equivalent_wavevectors": 2, "frequency_cm-1": 11, "speed_km_per_s": 2.1, "lifetime_ps": 140, "percent_of_heat": 3.0}, {"branch": 2, "at": "q = (1/9, 0, 1/15)", "equivalent_wavevectors": 8, "frequency_cm-1": 18, "speed_km_per_s": 2.2, "lifetime_ps": 28, "percent_of_heat": 2.2}], "heat_capacity_weighted_anharmonic_linewidth_percent_of_frequency": 3.9, "cubic_forces_at_classical_thermal_displacements_percent_of_harmonic": 23, "four_phonon_percent_of_heat_carrying_phonons_scattering": 15, "tunnelling_percent_of_conductivity": 13}, "ground_state": {"method": "r²SCAN", "program": "dft", "energy_above_hull_meV_per_atom": 0, "magnetic_order": "none"}, "notes_on_the_results": {"notes": ["The conductivity would be 17% higher without four-phonon scattering, and unchanged in the relaxation-time approximation.", "Our own correction for the longest sound waves, which phono3py's mesh samples poorly, gives 13% of the conductivity.", "The grains' walls are taken to scatter every phonon. The conductivity in grains includes 0.20 W/(m K) of tunnelling, which was calculated again with the walls' scattering added to the modes' widths. The values by axis within one grain include tunnelling.", "Tunnelling isn't calculated again for the mean values without four-phonon scattering and with one isotope of each element, but is held at 0.19 W/(m K).", "By the fitted force constants, the lowest optical mode at Γ is 37 cm⁻¹, moving the atoms mostly along c, with 87% of its kinetic energy on Ag and 13% on Se; and the lowest mode of the waves that double the cell, at Z, is 35 cm⁻¹, moving the atoms mostly along c, with 91% of its kinetic energy on Ag. Under 40 cm⁻¹ the fit can be off by tens of cm⁻¹, and can hide a weak instability. A mode can be low because its atoms are heavy, so these shares needn't show which atom is held most loosely.", "A separate calculation of its harmonic spectrum, by frozen waves, found no imaginary mode at its own wavevectors."]}, "run_times": {"this_property": ["Drawing of randomly displaced supercells: 2 s on 4 vCPUs (AMD EPYC).", "r²SCAN single point, 74 runs: from 9 s (40 atoms, 8 k-points) to 32 s (40 atoms, 3×3×3 k-mesh) on 16 vCPUs (AMD EPYC), summing to 17 min.", "r²SCAN single point, 70 runs: from 12 s (24 atoms, 2×2×2 k-mesh) to 31 s (40 atoms, 6 k-points) on 4 vCPUs (AMD EPYC), summing to 26 min.", "r²SCAN DFPT permittivity and Born charges with their ground state (8 atoms, 128 k-points, further k-points of its own for the field's response): 43 s on 16 vCPUs (AMD EPYC).", "phono3py and FourPhonon, phonon Boltzmann transport with three-phonon scattering and randomly sampled four-phonon processes, after a fit of force constants to given forces (8 atoms, 1,215 three-phonon q-points): 3.3 min on 16 vCPUs (AMD EPYC).", "Together these used 7.2 vCPU-hours."]}}